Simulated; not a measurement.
{"formula": "SrAg2ZnGa", "space_group": "Imm2", "property": "Bader charges", "method": {"name": "r²SCAN, with Bader's analysis of the density", "program": "our DFT code", "known_error": "In our tests on over 100 crystals, our DFT code's and VASP's mean charges of an element differed by 0.01 e in the median, and by about 0.3 e at most, in perchlorates, where our DFT code's match a calculation with all the electrons."}, "notes": ["Sites are numbered by element in the order of the structure's list, and are given only where an element's atoms differ by 0.05 e or more.", "A Bader charge is not an oxidation state: in a salt it's usually smaller, and in an alloy it also counts how the atoms share the space.", "Our own script averages the atoms' charges, and gives any maximum of the density on a bond between two like atoms of a non-metal or metalloid to those atoms.", "Electrons between the atoms, as in an electride, count as an atom's unless the density has a maximum there."], "structure": {"cell": {"a": 4.473, "b": 4.478, "c": 10.904}, "sites": [["Sr", "2a", 0, 0, 0], ["Ag", "2a", 0, 0, 0.387], ["Ag", "2b", 0, 0.5, 0.242], ["Zn", "2a", 0, 0, 0.6243], ["Ga", "2b", 0, 0.5, 0.7481]], "relaxed_in": "r²SCAN", "starting_structure": "a calculated one from the Alexandria database"}, "values": {"mean_charges_e": {"Sr": 1.42, "Ag": -0.52, "Zn": -0.19, "Ga": -0.2}, "charges_of_unlike_sites_e": {"Ag1": -0.63, "Ag2": -0.4}, "mean_basin_volumes_Å3": {"Sr": 19.9, "Ag": 24.1, "Zn": 19.3, "Ga": 21.8}}, "ground_state": {"method": "r²SCAN", "program": "our DFT code", "energy_above_hull_meV_per_atom": 69, "magnetic_order": "none"}, "run_times": {"this_property": ["Our DFT code, r²SCAN single point with Bader charges (5 atoms, 864 k-points): 39 s on 4 vCPUs (Intel Xeon)."]}}